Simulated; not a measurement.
{"formula": "MgCo3MnO8", "space_group": "C2", "property": "orbital make-up of the electronic states", "method": {"name": "r²SCAN+U (U = 2.3 eV on Co and 1.7 eV on Mn), with Löwdin's projections of the states", "program": "our DFT code", "known_error": "In our tests on eleven compounds of Cr to Ni, VASP's U, which acts on other orbitals than our DFT code's, gave the d states 1 to 9 points more of the valence edge, in one made the lowest empty state another band's, and moved the d states' centre up by up to 0.4 eV and the anion's p down by up to 0.6 in the five where those were compared, while another choice of orbitals often changes a share by 10 to 60% of itself."}, "notes": ["Our DFT code projects the states on free atoms' orbitals, made orthogonal by Löwdin's method, and our own script averages over energy, so counts and shares are approximate.", "A shell's centre is the mean energy of the middle 80% of its filled states, over all its element's atoms, and its marks are the means around their 10% and 90% points. Its count includes its share of the bonds, so a formally empty shell has one too.", "What a shell has below the lowest energy that is counted, as in the 2s bands of N, O and F, is left out, so its count can be short.", "Energies are from the valence-band top, and states are counted down to −12 eV. A shell may have gaps between its marks, so its centre is a mean and needn't be a level. Weight in a distant band can pull a mark far out, and the centre too.", "The U lowers the filled states of the shell that it acts on and raises the empty ones, so these figures depend on its size.", "The shares of the highest filled and the lowest empty state are means over any states that are degenerate with them. Those within 0.3 eV can differ, since a flatter band nearby can outweigh that state.", "The rest of the states lies in shells that aren't named, such as most elements' outer s, or in no orbital, as between the atoms. Most metals' empty p shells aren't projected on, so their neighbours' counts and shares take in part of that weight.", "The remaining notes are on the crystal's structure and ground state.", "In our tests on oxides, the gap in r²SCAN with a U missed measured ones by 0.5 eV on average, and was about as often too wide as too narrow.", "r²SCAN+U can choose the wrong magnetic order, or give one to a crystal that really has none."], "caution": "The crystal's structure or ground state is in some doubt; see the notes after the results.", "structure": {"cell": {"a": 9.68, "b": 5.608, "c": 6.811, "beta": 134.11}, "sites": [["Mg", "2a", 0, 0, 0], ["Co", "2b", 0, 0.7515, 0.5], ["Co", "4c", 0.2395, 0.496, 0.4756], ["Mn", "2b", 0, 0.2427, 0.5], ["O", "4c", 0.0661, 0.2331, 0.2936], ["O", "4c", 0.0677, 0.7589, 0.2967], ["O", "4c", 0.1788, 0.9928, 0.7047], ["O", "4c", 0.1841, 0.4975, 0.6942]], "relaxed_in": "r²SCAN+U (U = 2.3 eV on Co and 1.7 eV on Mn)", "starting_structure": "a calculated one from the Materials Project"}, "values": {"filled_shells": {"Co 3d": {"electrons_per_atom": 7.1, "centre_eV": -2.54, "lower_mark_eV": -5.7, "upper_mark_eV": -0.4}, "Mn 3d": {"electrons_per_atom": 4.8, "centre_eV": -4.08, "lower_mark_eV": -6.3, "upper_mark_eV": -1.6}, "O 2p": {"electrons_per_atom": 5.0, "centre_eV": -3.27, "lower_mark_eV": -5.8, "upper_mark_eV": -0.8}}, "shares_within_0.3_eV_of_the_valence_band_top_percent": {"Co 3d": 56, "O 2p": 42, "Mn 3d": 1, "the rest": 1}, "shares_within_0.3_eV_of_the_conduction_band_bottom_percent": {"Co 3d": 73, "O 2p": 21, "Mn 3d": 3, "the rest": 3}, "shares_of_the_highest_filled_state_percent": {"Co 3d": 61, "O 2p": 37, "the rest": 1}, "shares_of_the_lowest_empty_state_percent": {"Co 3d": 51, "O 2p": 39, "Mn 3d": 3, "the rest": 7}}, "ground_state": {"method": "r²SCAN+U", "program": "our DFT code", "energy_above_hull_meV_per_atom": 79, "magnetic_order": "antiferromagnetic"}, "notes_on_the_results": {"notes": ["The remaining notes are on the crystal's structure and ground state.", "Another structure of this formula, one from the Materials Project in space group Cm, lies 11 meV per atom below the crystal.", "The electrons with a U may settle in several states, and this is the lowest that a search found in this cell."]}, "run_times": {"this_property": ["Our DFT code, r²SCAN+U single point with density of states (26 atoms, 75 k-points, 847-point k-mesh for the density of states, spin-polarised): 9.2 min on 16 vCPUs (AMD EPYC)."]}}